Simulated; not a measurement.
{"formula": "Ca2Ni7AlP3", "space_group": "I-4m2", "property": "optical response and colour of a metal", "method": {"name": "r²SCAN", "program": "dft", "known_error": "In our tests on 21 metals, its reflectance near 633 nm missed the measured one by 4 percentage points in the median, but by 19 to 28 in copper, TiN and AuAl₂, and in an earlier test by 38 in VN."}, "notes": ["The spectrum is that of independent particles, without local fields or spin–orbit coupling. The free electrons' damping isn't calculated, but taken as 0.1 eV. The transitions between bands are smeared by 0.1 eV, and their lifetimes, which would smooth peaks and dips, are left out.", "A reflectance is a flat surface's at normal incidence, and the colour is that of its mirror reflection in daylight. They and ε are means over polarisations. The film is free-standing and has that mean ε, and the sunlight is AM1.5G. The sphere is far smaller than the wavelength, and a value for a range is a mean over photon energy.", "The lowest plasmon is taken as the first energy at which ε₁ rises through zero with an ε₂ under 2, or under 5 if that zero is sharp. The strongest peak of energy loss can lie far higher. Over 8 eV ε₁ often grazes zero, so the plasmon can be many eV wide, and another zero could have counted. Its energy hasn't been tested against measurement."], "values": {"unscreened_plasma_energy_of_free_electrons_eV": 3.51, "least_unscreened_plasma_energy_over_polarisations_eV": 1.09, "polarisation_of_plasmon_and_onset": "across c", "lowest_plasmon_eV": 17.12, "interband_onset_eV": null, "reflectance_percent": {"450 nm": 47, "550 nm": 53, "633 nm": 55, "650 nm": 56}, "permittivity_at_633_nm": {"ε1": -4.7, "ε2": 15}, "interband_ε2": {"0.5 eV": 35, "0.75 eV": 41, "1 eV": 42, "1.25 eV": 24, "1.5 eV": 20, "2 eV": 15, "3 eV": 7.1, "5 eV": 5.9}, "plasmonic_quality_−ε1/ε2_at_633_nm": 0.31, "colour_CIELAB": {"L*": 78, "a*": -2, "b*": 6, "C*": 6}, "sunlight_absorbed_by_an_opaque_piece_percent": 43, "daylight_through_a_10_nm_film_percent": 31, "width_of_hyperbolic_range_eV": 0.2, "absorption_of_a_small_sphere_in_water_um2_per_um3": {"400 to 700 nm": 24, "700 to 1350 nm": 6.6}, "mean_interband_ε2_from_800_to_2500_nm": 33}, "structure": {"cell": {"a": 3.869, "c": 23.784}, "sites": [["Ca", "4e", 0, 0, 0.3395], ["Ni", "2a", 0, 0, 0], ["Ni", "4e", 0, 0, 0.2082], ["Ni", "4f", 0, 0.5, 0.0639], ["Ni", "4f", 0, 0.5, 0.5645], ["Al", "2b", 0, 0, 0.5], ["P", "2c", 0, 0.5, 0.25], ["P", "4e", 0, 0, 0.1141]], "relaxed_in": "r²SCAN", "starting_structure": "a calculated one, made by putting other elements into a structure from the Materials Project or the Crystallography Open Database and relaxing it with the learned potential PET-OMat"}, "ground_state": {"method": "r²SCAN", "program": "dft", "energy_above_hull_meV_per_atom": 12, "magnetic_order": "none"}, "notes_on_the_results": {"notes": ["The free electrons' plasma energy is 3.51 eV (4.2 across c and 1.1 along c). The plasmon is given for light polarised across c, where the crystal conducts best. That polarisation's ε₁ first rises through zero at 3.35 eV, but with an ε₂ of 6.6 that is too damped to count as a plasmon. The lowest zero that is sharp, or has little loss, is the plasmon at 17.12 eV.", "For light polarised across c, the ε₂ of the transitions between bands is already over 1 at 0.3 eV, the lowest energy that is looked at, so no onset is given. A clear window, in which it stays under 1 just above the plasmon, is looked for only where the plasmon lies under 5 eV.", "At 633 nm, by axis, ε is −1.6 + 13i across c and −11 + 20i along c. Depending on the polarisation, it reflects 49% across c and 66% along c, a contrast of 17 points.", "The absorption of a small sphere of it in water has no strong, clear peak between 0.5 and 5 eV, but rises to 50 μm² per μm³ by 5 eV. The sphere's plasmon needs ε₁ near −3.5 and a small ε₂.", "From 0.3 eV, the lowest energy that is looked at, to 0.50 eV the crystal is hyperbolic: ε₁ is negative for one polarisation and positive for another, and in both larger in size than ε₂. The loss matters least at 0.32 eV, where ε is −148 + 97i across c and 57 + 32i along c. Its upper end is set by the negative ε₁, and just beyond it ε is −46 + 47i across c."]}, "run_times": {"this_property": ["r²SCAN single point with independent-particle optics (13 atoms, 324 k-points, 162-point k-mesh for the optics, 188 bands, k·p interpolation between the k-points): 3.0 min on 4 vCPUs (AMD EPYC)."]}}